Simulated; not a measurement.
{"formula": "Hf4TiIn3", "space_group": "P4/mmm", "property": "relaxed structure and formation energy", "method": {"name": "r²SCAN", "program": "dft", "known_error": "On alloys and other crystals with few anions or none in our tests, it missed measured formation enthalpies by 0.05 eV per atom and volumes by 1.5% on average. Its competing phases and elements may have used any of our builds. Put on one zero, their energies agreed within 0.13 meV per atom in nine of ten, but about one magnetic run in fifty ended in another state."}, "notes": ["A learned potential took the relaxation's first steps, and DFT finished it. No distortion of lower symmetry was looked for, except any that an order of spins or orbitals brings, so the crystal may be unstable against one.", "The values with spin–orbit coupling rest on a further run, with no atom moved. All the others leave it out.", "The hull is built from a list of measured and predicted phases of these elements, in the same method. Most of those were relaxed by a learned potential and then loosely by DFT, which in a few left the potential's cell as it was.", "In our tests the cohesive energies of 22 transition metals missed by 0.4 eV per atom on average, and a compound carries its elements' errors in proportion.", "The states at the Fermi level are averaged over about 0.1 eV.", "A label such as Hf1 counts that element's sites, in the structure's order.", "The formation energy is relative to hcp Hf, ω-Ti (lower in r²SCAN than its usual form) and tetragonal In.", "Our list of phases has no other structure of this formula, so none was compared."], "structure": {"cell": {"a": 3.079, "c": 17.787}, "sites": [["Hf", "2g", 0, 0, 0.1169], ["Hf", "2g", 0, 0, 0.3753], ["Ti", "1c", 0.5, 0.5, 0], ["In", "1d", 0.5, 0.5, 0.5], ["In", "2h", 0.5, 0.5, 0.2485]], "relaxed_in": "r²SCAN", "before_relaxation": {"source": "a calculated one from the Alexandria database", "space_group": "P4/mmm", "cell": {"a": 3.085, "c": 17.933}, "sites": [["Hf", "2g", 0, 0, 0.1154], ["Hf", "2g", 0, 0, 0.3758], ["Ti", "1c", 0.5, 0.5, 0], ["In", "1d", 0.5, 0.5, 0.5], ["In", "2h", 0.5, 0.5, 0.2483]]}}, "values": {"formation_energy_eV_per_atom": -0.193, "energy_above_hull_meV_per_atom": 43, "cohesive_energy_eV_per_atom": 4.86, "band_gap_eV": 0.0, "states_at_fermi_level_per_eV_per_atom": 0.9, "unenhanced_sommerfeld_coefficient_mJ_per_K2_per_mol_of_atoms": 2.12, "density_g_per_cm3": 10.9, "volume_Å3_per_atom": 21.07, "magnetic_order": "none", "formation_energy_with_spin_orbit_eV_per_atom": -0.195, "band_gap_with_spin_orbit_eV": 0.0, "states_at_fermi_level_with_spin_orbit_per_eV_per_atom": 0.86, "dimensions_of_bonding": 3, "is_polar": false, "nearest_neighbours_Å": {"Hf–Ti": 3.01, "Hf–Hf": 3.08, "In–In": 3.08}, "neighbours": {"Hf1": "4 Ti at 3.01 Å, 4 Hf at 3.08 Å and 4 In at 3.20 Å [cuboctahedron]", "Hf2": "4 Hf at 3.08 Å and 8 In (4 at 3.11 and 4 at 3.14 Å) [cuboctahedron]", "Ti": "8 Hf at 3.01 Å and 4 Ti at 3.08 Å [cuboctahedron]", "In1": "4 In at 3.08 Å and 8 Hf at 3.11 Å [cuboctahedron]", "In2": "4 In at 3.08 Å and 8 Hf (4 at 3.14 and 4 at 3.20 Å) [cuboctahedron]"}, "lowest_mixture_of_other_formulas": [{"formula": "Hf5In3", "space_group": "P4/mmm", "share_of_atoms": 0.5, "formation_energy_eV_per_atom": -0.231, "structure_is_from": "Alexandria"}, {"formula": "Hf3Ti2In3", "space_group": "P6_3/mcm", "share_of_atoms": 0.5, "formation_energy_eV_per_atom": -0.24, "structure_is_by_analogy": true}], "energy_above_that_mixture_meV_per_atom": 43}, "notes_on_the_results": {"notes": ["No lower state came from starting with parallel or opposed spins."]}, "run_times": {"relaxation_and_ground_state": ["The learned potential PET-MAD, first guess at the structure, which DFT may not use (8 atoms): 12 s on 4 vCPUs (AMD EPYC).", "r²SCAN single point, 15 runs: from 10 s (8 atoms, 256 k-points, light settings) to 44 s (16 atoms, 128 k-points, spin-polarised, light settings) on 4 vCPUs (AMD EPYC), summing to 5.6 min.", "r²SCAN single point, 2 runs (16 atoms, spin-polarised, light settings): 15 s (128 k-points) and 17 s (98 k-points) on 16 vCPUs (AMD EPYC).", "r²SCAN relaxation (8 atoms, 288 k-points, 5 steps): 29 s on 4 vCPUs (AMD EPYC).", "r²SCAN relaxation (8 atoms, 484 k-points, 7 steps): 17 s on 16 vCPUs (AMD EPYC).", "r²SCAN single point with band energies (8 atoms, 324 k-points, bands at 162 k-points): 11 s on 16 vCPUs (AMD EPYC).", "r²SCAN single point with density of states (8 atoms, 100 k-points, 800-point k-mesh for the density of states): 20 s on 4 vCPUs (AMD EPYC).", "r²SCAN+SOC single point with density of states (8 atoms, 100 k-points, 800-point k-mesh for the density of states): 24 s on 16 vCPUs (AMD EPYC).", "Together these used 49 vCPU-minutes."]}}